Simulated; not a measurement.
{"formula": "CdTe", "space_group": "F-43m", "property": "the bulk modulus, at the volume where the RPA's energy is least", "method": {"name": "the RPA on the bulk modulus, starting from the crystal as relaxed in r²SCAN+rVV10", "program": "VASP 6.6.1; our DFT code", "by_quantity": ["bulk modulus: RPA"], "in_general": "Exact exchange plus correlation in the random-phase approximation (RPA), on r²SCAN's orbitals, at five volumes, without vibrations. The ground state's own method gives the curve's shape. Against measurements listed by Goldzak et al. (2022) and Levämäki et al. (2014), it missed on average by 2% for seven simple insulators, 4% for ten nonmagnetic transition metals and 7% for five soft metals. r²SCAN missed by 3, 8 and 6%. VASP gives the exchange and correlation energies, or our DFT code for a soft metal, and in a check the other repeats them. Our own scripts choose the cells, combine and extrapolate the runs, and fit the curve.", "caveats": ["The error is judged from the energies' scatter and their changes with the settings, and from the error of the volume, on which a modulus depends steeply. It leaves out the RPA's own error."]}, "notes": ["VASP calculated the energy by the RPA, with exact exchange, on r²SCAN's orbitals, at 28.37, 31.35, 34.65, 38.30 and 42.32 Å³ per atom.", "The error is judged from the energies' scatter and their changes with the settings, and from the error of the volume, on which a modulus depends steeply. It leaves out the RPA's own error. The calculations went as far as 64 k-points."], "values": {"bulk_modulus_by_the_RPA_in_GPa": 43}, "structure": {"cell": {"a": 6.52}, "sites": [["Cd", "4a", 0, 0, 0], ["Te", "4c", 0.25, 0.25, 0.25]], "relaxed_in": "r²SCAN+rVV10", "starting_structure": "a measured one from the Crystallography Open Database"}, "notes_on_the_results": {"notes": ["Bulk modulus by the RPA: 43 ± 3 GPa, at zero pressure and without vibrations. That is at 34.52 Å³ per atom, where its energy is least.", "From the same cells r²SCAN+rVV10 gives 42 GPa, at its own 34.65 Å³ per atom. The two methods' own moduli differ by no more than the error, so this doesn't settle which is the larger.", "At those volumes the RPA's energy lies 210, 38, 0, 43 and 156 meV per atom above the lowest of them, and r²SCAN+rVV10's figures are 217, 49, 0, 43 and 157.", "r²SCAN+rVV10's curve is scaled and tilted to fit the RPA's energies, which scatter about it by 5.0 meV per atom. The symmetry is kept, so nothing here tests whether the crystal is stable."], "on_the_method": {"uncertainty_of_the_calculation": {"bulk modulus": "2.4 GPa"}}}, "run_times": {"this_calculation": ["Our DFT code, r²SCAN+rVV10 relaxation in a fixed cell, 5 runs (2 atoms, 8×8×8 k-mesh, 1 step): 5 to 11 s each on 4 vCPUs (Intel Xeon), summing to 34 s."]}}